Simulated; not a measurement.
{"formula": "BaAgGa", "space_group": "P2_13", "property": "electric field gradients and quadrupole couplings", "method": {"name": "r²SCAN", "program": "dft", "known_error": "In our tests on 74 crystals, 83 quadrupole couplings of various elements lay typically 10% from the measured ones, and within 25% four times in five, though small ones can be far off."}, "notes": ["The gradients are for atoms at rest. Vzz is the tensor's principal value of largest size. A coupling is the size of eQVzz/h, for the isotope's tabulated quadrupole moment Q (Stone, IAEA, INDC(NDS)-0833, 2021)."], "caution": "Some of these results are doubtful; see the notes after them.", "structure": {"cell": {"a": 7.031}, "sites": [["Ba", "4a", 0.1179, 0.1179, 0.1179], ["Ag", "4a", 0.8394, 0.8394, 0.8394], ["Ga", "4a", 0.4161, 0.4161, 0.4161]], "relaxed_in": "r²SCAN", "starting_structure": "a calculated one from the Alexandria database"}, "values": {"sites": {"Ba": {"Vzz_1e21_V_per_m2": -2.89, "asymmetry": 0.0, "isotope": "137Ba", "quadrupole_coupling_size_MHz": 16.5, "highest_NQR_line_MHz": 8.25}, "Ag": {"Vzz_1e21_V_per_m2": 13.8, "asymmetry": 0.0}, "Ga": {"Vzz_1e21_V_per_m2": 6.41, "asymmetry": 0.0, "Vzz_axis": "along ⟨111⟩", "isotope": "69Ga", "quadrupole_coupling_size_MHz": 26.5, "highest_NQR_line_MHz": 13.3}}}, "ground_state": {"method": "r²SCAN", "program": "dft", "energy_above_hull_meV_per_atom": 48, "magnetic_order": "none"}, "notes_on_the_results": {"notes": ["Among the atoms of Ga, Vzz lies along 4 different directions.", "By Löwdin's projections, Ga's p orbital along the axis of Vzz holds 0.72 electrons, and the two across it 0.88 each on average. These counts move charge from anions to cations, so they compare only between sites with like neighbours, and to about 0.03 electron. In our tests an imbalance of under 0.2 electron followed the gradient poorly.", "At Ba and Ag, a coarser mesh of k-points may change the gradient by up to a quarter, or by 0.04 × 10²¹ V/m² where it is small."]}, "run_times": {"this_property": ["r²SCAN single point with electric field gradients (12 atoms, 9×9×9 k-mesh): 19 s on 16 vCPUs (Intel Xeon).", "r²SCAN single point with electric field gradients (12 atoms, 250 k-points): 40 s on 4 vCPUs (Intel Xeon).", "r²SCAN single point (12 atoms, 250 k-points): 55 s on 4 vCPUs (Intel Xeon).", "Together these used 11 vCPU-minutes."]}}